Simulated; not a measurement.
{"formula": "Ag6RuCl12", "space_group": "R-3", "property": "orbital make-up of the electronic states", "method": {"name": "r²SCAN+rVV10, with Löwdin's projections of the states", "program": "our DFT code", "known_error": "In our tests on 61 crystals, our DFT code and VASP agreed within 0.05 eV on a centre and 1 point on a share nine times in ten, but another choice of orbitals often changes a share by 10 to 60% of itself, and typically moves a centre by 0.1 eV, or by 0.3 for an early metal's d and 0.7 for a metal's p."}, "notes": ["Our DFT code projects the states on free atoms' orbitals, made orthogonal by Löwdin's method, and our own script averages over energy, so counts and shares are approximate.", "A shell's centre is the mean energy of the middle 80% of its filled states, over all its element's atoms, and its marks are the means around their 10% and 90% points. Its count includes its share of the bonds, so a formally empty shell has one too.", "Energies are from the Fermi level, and states are counted down to −12 eV, or −17 for Cl 3p. A shell may have gaps between its marks, so its centre is a mean and needn't be a level. Weight in a distant band can pull a mark far out, and the centre too.", "Densities of states are of both spins, and are converged to about 5%, except beside narrow peaks and in dips. Those at the Fermi level are averaged over about 0.1 eV, so beside a steep edge they take in its tail.", "The rest of the states lies in shells that aren't named, such as most elements' outer s, or in no orbital, as between the atoms. Most metals' empty p shells aren't projected on, so their neighbours' counts and shares take in part of that weight.", "The remaining notes are on the crystal's structure and ground state.", "Without a U, r²SCAN+rVV10 can turn an insulating oxide or halide with moments into a metal.", "r²SCAN+rVV10 can give a metal moments that are too large, or that the real one lacks, and can choose the wrong order."], "caution": "The crystal's structure or ground state is in some doubt; see the notes after the results.", "values": {"filled_shells": {"Ag 4d": {"electrons_per_atom": 9.8, "centre_eV": -2.61, "lower_mark_eV": -4.3, "upper_mark_eV": -1.1}, "Ru 4d": {"electrons_per_atom": 6.3, "centre_eV": -3.55, "lower_mark_eV": -5.6, "upper_mark_eV": -0.7}, "Cl 3p": {"electrons_per_atom": 5.4, "centre_eV": -3.14, "lower_mark_eV": -5.2, "upper_mark_eV": -1.0}}, "states_at_the_fermi_level_per_eV_per_atom": 0.33, "mean_states_per_eV_per_atom_in_ranges_from_the_fermi_level": {"−1.5 to 0 eV": 0.81, "−0.3 to 0 eV": 0.36, "0 to 0.3 eV": 0.51, "0 to 1.5 eV": 0.14}, "shares_at_the_fermi_level_percent": {"Cl 3p": 50, "Ag 4d": 32, "Ru 4d": 16, "the rest": 2}, "states_at_the_fermi_level_per_eV_per_atom_of_its_element": {"Ag 4d": 0.33, "Ru 4d": 1.0, "Cl 3p": 0.26}}, "structure": {"cell": {"a": 11.293, "c": 11.632}, "sites": [["Ag", "18f", 0.0273, 0.2607, 0.6384], ["Ru", "3a", 0, 0, 0], ["Cl", "18f", 0.011, 0.2035, 0.3833], ["Cl", "18f", 0.029, 0.1811, 0.8859]], "relaxed_in": "r²SCAN+rVV10", "starting_structure": "a calculated one from the Alexandria database"}, "ground_state": {"method": "r²SCAN+rVV10", "program": "our DFT code", "energy_above_hull_meV_per_atom": 8, "magnetic_order": "ferromagnetic", "kind_of_order_is_decided_in_this_method": false}, "notes_on_the_results": {"notes": ["Within 1.5 eV of the Fermi level the density of states, per eV and atom and averaged over about 0.1 eV, is highest (1.56) at the lower end of that range. Within 1.5 eV of the Fermi level it is lowest (0.000) at +1.10 eV.", "The remaining notes are on the crystal's structure and ground state.", "The crystal's relaxation moved far from the starting structure.", "The crystal's strongest bonds, judged by their lengths, formed layers before its relaxation, and now form a three-dimensional network.", "The magnetic order is undecided, since the lowest states are too close to rank with confidence.", "The Ru ions lie on a symmetry axis and, by a rough count from the net moment, may have their d level partly filled. Uniform strains that split it led to no clearly lower state, but no run started from a Jahn–Teller distortion that alternates from ion to ion. So r²SCAN+rVV10 could have missed a gap that needs such a distortion, or an order of the orbitals or charges.", "The ground state leaves out spin–orbit coupling, which is strong on Ru, and can change or remove the moments, and with them the order and any gap."]}, "run_times": {"this_property": ["Our DFT code, r²SCAN+rVV10 single point with density of states (19 atoms, 5×5×5 k-mesh, 9×9×9 k-mesh for the density of states, spin-polarised): 5.0 min on 16 vCPUs (Intel Xeon)."]}}